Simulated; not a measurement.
{"formula": "Rb3Ca2Cl7", "space_group": "I4/mmm", "property": "band gap", "method": {"name": "HSE06, without phonons or spin–orbit coupling, but for the values that name the coupling", "program": "dft"}, "notes": ["Coordinates of k are in the reciprocal axes of the conventional cell."], "structure": {"cell": {"a": 5.309, "c": 26.852}, "sites": [["Rb", "2a", 0, 0, 0], ["Rb", "4e", 0, 0, 0.1816], ["Ca", "4e", 0, 0, 0.3995], ["Cl", "2b", 0, 0, 0.5], ["Cl", "4e", 0, 0, 0.3003], ["Cl", "8g", 0, 0.5, 0.0963]], "relaxed_in": "r²SCAN+rVV10", "starting_structure": "a calculated one from the Materials Project"}, "values": {"band_gap_eV": 6.33, "gap_type": "indirect", "valence_top_at": "zone-boundary point k = (0.5, 0.5, 0)", "conduction_bottom_at": "Γ", "least_direct_gap_eV": 6.5, "least_direct_gap_at": "Γ", "band_gap_with_spin_orbit_eV": 6.33}, "ground_state": {"method": "r²SCAN+rVV10", "program": "dft", "energy_above_hull_meV_per_atom": 21, "band_gap_eV": 5.6, "magnetic_order": "none"}, "notes_on_the_results": {"notes": ["Spin–orbit coupling doesn't change the gap in r²SCAN on this structure, and so is taken not to change HSE06's."], "on_the_method": {"known_error": "In our tests on 19 halides to which it gave over 6 eV, HSE06 was 2 eV narrower than the measured gap on average."}}, "run_times": {"this_property": ["HSE06 single point with band energies (12 atoms, 25 k-points, bands at 4 k-points): 15 s on 16 vCPUs (Intel Xeon).", "r²SCAN single point, 2 runs (12 atoms): 9 s (25 k-points) and 25 s (100 k-points) on 4 vCPUs (Intel Xeon).", "r²SCAN single point with band energies, 2 runs (12 atoms, 25 k-points): 10 s (bands at 7 k-points) and 28 s (bands at 30 k-points) on 4 vCPUs (Intel Xeon).", "r²SCAN+SOC single point with band energies (12 atoms, 25 k-points, with a search for the band edges over many further k-points): 26 s on 16 vCPUs (Intel Xeon).", "Together these used 16 vCPU-minutes.", "Of these, the runs added for a study of the band edges with spin–orbit coupling (methods run: r²SCAN, r²SCAN+SOC) used 12 vCPU-minutes.", "A calculation may also rest on runs that weren't added for it."]}}